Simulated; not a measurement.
{"film": "amorphous In–Ga–Zn oxide (In:Ga:Zn = 1:4:1)", "defect": "an added H₂ molecule", "series": "H₂ molecules in amorphous In–Ga–Zn oxide (In:Ga:Zn = 1:4:1), from site to site", "method": "Plane-wave PAW DFT in our DFT code, at the one k-point (¼, ¼, ¼) and at the film's own fixed lattice. r²SCAN found the structures, with the middle of a smooth cutoff at 330 eV in the searches and then at 540 eV. HSE06, DD-PBE0 and HISS are single points at those structures, at 510 eV. DD-PBE0 has 1/ε∞ = 0.294 of exact exchange, by the film's calculated ε∞, and HISS is a double range-separated hybrid. An even number of electrons was relaxed without spin, and then tested for a lower magnetic state in r²SCAN, but in the hybrids only at saddles with a narrow gap. \"HSE06, relaxed\" is no single point, but has each structure converged again in HSE06. At each charge DFT relaxed starting structures about the site, and for a full shell that stayed there a learned potential proposed more. The lowest form at the site was taken, which needn't be the lowest in the cell. Where hops were searched, it then settled, step by step, into any lower minimum that it reaches with its electrons kept, either over less than 0.2 eV or, if that minimum is no hop away, by a way no higher than its lowest hop. Values are for the settled form unless they say otherwise. Only intact H₂ was searched, and a split pair may lie lower. Its turning is treated as a harmonic vibration, which is crude in a wide void. A formation energy has the Fermi level at the conduction edge, counts O from ½O₂ and H from ½H₂ at rest, and has Kumagai and Oba's correction for a charge's images. A level (q/q′) is the Fermi level at which those charges tie. Levels are counted from the same method's conduction edge in the perfect cell, with its atoms at rest, so a negative one is in the gap and a positive one in the band. That edge is at Γ, from a 2×2×2 mesh. Electrons that spread over more than a quarter of the atoms are the band's, and give no value. Atoms' shares and charges, lengths and harmonic wavenumbers are r²SCAN's. A free energy adds the ideal gas and three modes for each atom that comes or goes, and no other change in the film's vibrations or edges. To see whether the glass itself had relaxed, each full shell's form was undone, with any missing O put back in the best of up to 25 holes. A form one hop away wasn't, and may include such a gain. It's the end of one of the lowest few hops, and others may end lower. In, Ga and Zn count as bonded to O within 2.65, 2.35 and 2.5 Å, and to H within 2.45, 2.2 and 2.25. A bond to O is broken or made if it passes that by 0.15 Å on both sides. Coordinates are in Å from the O, the vacant site, the H or the middle of two H.", "film's_making": "The film is modelled by 8 cubic, periodic and stoichiometric cells of 174 atoms, with no surface and no hydrogen of their own. A learned potential cooled each from a melt, at 10 K/ps from 1,900 to 700 K, at no pressure. r²SCAN relaxed the cells to zero pressure, though a cube keeps a shear stress of about 1 GPa, and aged them: it put a vacancy (neutral, and +2) or a proton at each O, or a hydride beside each metal atom, relaxed, undid that and relaxed again, and kept any form that was over 0.04 eV lower with no O–O or metal–metal bond. A wider search can still find lower ones. A sputtered or ALD film isn't made so, and its structure may differ.", "known_errors": "At 34 sites r²SCAN's search was repeated with twice the effort and another seed. Of their 60 forms, 49 kept their energy within 0.05 eV. Seven came out lower, by up to 0.4 eV (about 30% of r²SCAN's gap), and four higher, by up to 0.75. Forms in five compositions were relaxed again in cells eight times as large, in r²SCAN at the lower cutoff and with no new search. Some bare vacancies then gave their electrons to the band, and fell by 0.4 to 1.5 eV (30% of r²SCAN's gap or more), so the small cell can hold forms that a film wouldn't. They were all three neutral ones whose filled level lay within 0.3 eV of the conduction edge, three of 13 from there to 0.7, and seven of nine at +1 within 0.6, but none of 13 deeper forms. With electrons kept at the defect, 39 levels moved by 0.05 eV (root mean square; 4% of that gap), and 81 formation energies by 0.06, but 20 others, in which more than five atoms move over 0.5 Å, by 0.18 (15%). At the same structures, 16 r²SCAN levels differed in VASP by 0.04 eV, and 40 formation energies by 0.07 (root mean squares; 3 and 5% of the gap). From each method's conduction edge, 29 levels lay on average 0.57 eV higher in r²SCAN than in the RPA with G₀W₀'s edge, and 0.40 higher in HSE06 (19 and 14% of G₀W₀'s gap). DD-PBE0's and HISS's differed from the RPA's by 2 and 5% of it (root mean squares), though their gaps are 17% wider.", "lab_check": "We found no measured energy of H₂ in such a film, so that is unchecked. In crystalline ZnO, r²SCAN's harmonic H–H stretch was 1.4% under the one that measured lines imply.", "cell": {"atoms": "In12 Ga48 Zn12 O102", "side_Å": 12.95, "film's_density_g/cm³": 5.53}, "site": "cell 3, site 74, an O that was chosen beside its cell's widest void", "cell's_gap_eV": {"r²SCAN": 1.98, "HSE06": 3.14, "DD-PBE0": 4.28, "HISS": 4.07, "HSE06, relaxed": 3.17}, "charges": [{"charge": "0", "starting_structures": "33, of which 6 went to another place or bonding", "hydrogen_is": "H₂", "hydrogen": [{"nearest_O_Å": 2.439, "other_H_Å": 0.746, "Bader_charge_e": -0.04}, {"nearest_O_Å": 2.295, "other_H_Å": 0.746, "Bader_charge_e": 0.02}], "from_the_chosen_site_Å": 2.68, "film's_change": {"furthest_move": "O by 0.15 Å"}, "atoms_within_3.5_Å_xyz": "H -0.17 -0.07 -0.33; H 0.17 0.07 0.33; Zn -2.28 1.02 0.02; O 1.59 0.77 1.98; O -0.70 -2.23 -1.34; O -1.21 1.99 -1.34; O 1.50 -2.01 1.07; O 1.87 1.76 -0.98; In -0.47 -2.66 0.64; O -1.66 1.61 1.69; O 2.10 -1.18 -1.72; Ga 0.37 2.83 -0.96; O -2.91 -0.78 -0.57; O -1.58 -1.68 2.10; In 0.18 2.14 2.45; Zn 2.94 1.32 0.67; Ga 1.94 -0.93 2.49; Ga 0.67 -2.03 -2.52; Ga -2.09 -1.27 -2.29; Ga 2.55 0.57 -2.16; O -0.46 -0.76 -3.35", "H's_wavenumbers_cm⁻¹": [4326, 539, 500, 418, 386, 333], "formation_energy_eV": {"r²SCAN": 0.2, "HSE06": 0.33, "DD-PBE0": 0.31, "HISS": 0.29, "HSE06, relaxed": 0.33}, "to_add_for_a_free_energy_eV": {"for its H, against 0.05 bar of H₂": {"100 °C": 0.61, "250 °C": 0.82, "400 °C": 1.02}}}], "note_on_the_runs": "A run of rough relaxations has up to four, with the time of all and the steps of the longest.", "run_times": ["rough r²SCAN relaxations of a search, in our DFT code, 11 runs (174 to 176 atoms): 87 to 1,004 s each on 4 vCPUs (AMD EPYC, Intel Xeon).", "relaxations with a learned potential, and not DFT (176 atoms): 6 s on one shared H100.", "r²SCAN relaxation and single point, in our DFT code, 2 runs (174 to 176 atoms): 176 to 247 s each on 8 vCPUs (AMD EPYC, Intel Xeon).", "single points in HSE06, DD-PBE0, HISS, with the search for lower states, in our DFT code (176 atoms): 54 s on one H100.", "HSE06 relaxation and single point, in our DFT code (176 atoms): 35 s on one H100.", "r²SCAN force constants by finite differences, in our DFT code (176 atoms): 340 s on 8 vCPUs (AMD EPYC).", "the molecule H₂ in each method, in our DFT code (2 atoms): 68 s on one H200.", "single points in HSE06, DD-PBE0, HISS, with the search for lower states, in our DFT code (174 atoms): 748 s on 16 vCPUs (AMD EPYC).", "HSE06 relaxation and single point, in our DFT code (174 atoms): 477 s on 16 vCPUs (AMD EPYC).", "single points in r²SCAN, HSE06, DD-PBE0, HISS, with the search for lower states, in our DFT code (174 atoms): 3,505 s on 32 vCPUs (Intel Xeon).", "single points in HSE06, with the search for lower states, in our DFT code (174 atoms): 40 s on one H100."]}